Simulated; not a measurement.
{"formula": "Sr2FePuO6", "space_group": "P2_1/c", "property": "magnetic ground state among collinear orders", "method": {"name": "r²SCAN+U (U = 2.5 eV on Fe)", "program": "dft", "known_error": "On oxides and halides with a U in our tests, it told rightly whether a magnet has a net moment or is an antiferromagnet in 158 of 184, missed measured ordered moments by 0.3 μB on average, and gave an order to 10 of 11 that really have none."}, "notes": ["The moments are spins alone, and a site's is that within a sphere whose radius is about 0.4 of its atom's shortest bond.", "A label such as O1 counts that element's sites, in the structure's order.", "The values with spin–orbit coupling rest on a further run, with no atom moved and the spins started along c. All the others leave it out. A small change in an actinide's spin doesn't show that the coupling matters little.", "A partly filled 5f shell has several states in r²SCAN, and a calculation can end in one that is up to 0.1 eV per atom above the lowest, with another gap and another ranking of the magnetic orders.", "The moments on plutonium are the spins alone, without the orbital moment, which opposes the spin and is usually as large or larger. The real moments on plutonium, and their order, may be quite different, or they may vanish.", "r²SCAN puts the filled 5f levels of plutonium too high and the empty ones too low, so the real gap may be much wider than r²SCAN's, as it was by 1.5 to 2 eV in our tests of three dioxides."], "caution": "Some of these results are doubtful; see the notes after them.", "structure": {"cell": {"a": 5.77, "b": 5.777, "c": 9.971, "beta": 125.14}, "sites": [["Sr", "4e", 0.2425, 0.0298, 0.7488], ["Fe", "2a", 0, 0, 0], ["Pu", "2d", 0.5, 0, 0.5], ["O", "4e", 0.1754, 0.2226, 0.4643], ["O", "4e", 0.2384, 0.7116, 0.463], ["O", "4e", 0.3119, 0.0136, 0.2431]], "relaxed_in": "r²SCAN+U (U = 2.5 eV on Fe)", "starting_structure": "a calculated one from the Alexandria database"}, "values": {"magnetic_order": "ferromagnetic", "kind_of_order_is_decided_in_this_method": true, "net_moment_μB_per_formula_unit": 8.0, "magnetisation_T": 0.69, "site_moments_μB": {"Fe": 3.98, "Pu": 2.92, "O1": 0.04, "O2": 0.05, "O3": 0.05}, "with_spin_orbit": {"sizes_of_spin_moments_μB": {"Fe": 3.98, "Pu": 2.72}, "net_spin_moment_μB_per_formula_unit": 7.83}, "without_it_on_the_same_k_points": {"sizes_of_spin_moments_μB": {"Fe": 3.98, "Pu": 2.92}, "net_spin_moment_μB_per_formula_unit": 8.0}, "list_of_orders": [{"order": "parallel spins", "energy_meV_per_magnetic_atom": 0}, {"order": "spins opposed in 1/6 of the Fe–Pu pairs at 4.08 Å, 1/3 of the Fe–Fe pairs at 5.77 Å and half of the Fe–Pu pairs at 7.05 Å", "energy_meV_per_magnetic_atom": 8.6}, {"order": "spins opposed in 1/3 of the Fe–Pu pairs at 4.08 Å, 2/3 of the Fe–Fe pairs at 5.77 Å and all of the Fe–Pu pairs at 7.05 Å", "energy_meV_per_magnetic_atom": 13.6}, {"order": "Fe opposed to Pu (spins opposed in all of the Fe–Pu pairs at 4.08 Å, none of the Fe–Fe pairs at 5.77 Å and all of the Fe–Pu pairs at 7.05 Å)", "energy_meV_per_magnetic_atom": 53}]}, "ground_state": {"method": "r²SCAN+U", "program": "dft", "energy_above_hull_meV_per_atom": 24}, "notes_on_the_results": {"notes": ["By their coarse meshes of k-points, the list's energies can be several meV off.", "The pairs that O bridges at over 140° are Fe–O–Pu at 4.08 Å (158°).", "This is the lowest state found from 18 collinear starts. The list's distances and energies, per Fe or Pu atom, are from rougher runs with fewer k-points, on the structure relaxed from parallel spins. With the two compared states relaxed and with the full k-points, the best other state of short period (spins opposed in 1/3 of the Fe–Pu pairs at 4.08 Å, 2/3 of Fe–Fe at 5.77 Å and all of Fe–Pu at 7.05 Å) lies 11.3 meV per Fe or Pu atom higher. An order that turns over less often, as with two layers up and two down, or unevenly, as with one spin in four, lies closer to parallel spins, at +7.5 meV per Fe or Pu atom with the full k-points, but isn't counted as the best other state. The list leaves out further states, from +19.7 up."]}}